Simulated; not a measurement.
{"formula": "CaMg2S3", "space_group": "P-3m1", "property": "band gap under pressure", "method": {"name": "r²SCAN, from cells of slightly less and more volume with the shape and atoms relaxed, at 0 K", "program": "dft", "known_error": "In our tests of r²SCAN on nine mostly stiff crystals without moments, the gap's dE/d ln V was on average 1.0 eV from the measured one and its dE/dP 7 meV per GPa, though a soft crystal's error per GPa can be many times that."}, "notes": ["The remaining notes are on the crystal's structure and ground state.", "The gap in r²SCAN is typically 20 to 30% too narrow, by our tests."], "values": {"gap_slope_with_pressure_meV_per_GPa": -30.5, "gap_slope_with_log_volume_eV": 2.21, "least_direct_gap_slope_with_log_volume_eV": 1.24, "hydrostatic_bulk_modulus_GPa": 72.7}, "structure": {"cell": {"a": 3.796, "c": 9.31}, "sites": [["Ca", "1a", 0, 0, 0], ["Mg", "2d", "1/3", "2/3", 0.3408], ["S", "1b", 0, 0, 0.5], ["S", "2d", "1/3", "2/3", 0.815]], "relaxed_in": "r²SCAN", "starting_structure": "a calculated one from the Open Quantum Materials Database"}, "ground_state": {"method": "r²SCAN", "program": "dft", "energy_above_hull_meV_per_atom": 28, "band_gap_eV": 3.28, "magnetic_order": "none"}, "notes_on_the_results": {"notes": ["With 2% less and more volume (steps of 0.02 in ln V), and the shape and atoms relaxed, the pressure changes by +1.51 and −1.39 GPa, which is a bulk modulus of 72.7 GPa. Each 1% of volume changes a by 0.34% and c by 0.32%.", "The r²SCAN gap changes by −46 meV when squeezed and by +43 meV when stretched, so dE/d ln V is 2.21 eV and dE/dP is −30.5 meV per GPa.", "The least direct gap changes by −26 meV when squeezed and by +24 meV when stretched, so its dE/d ln V is 1.24 eV and its dE/dP is −17.1 meV per GPa."]}, "run_times": {"this_property": ["r²SCAN relaxation in a fixed cell, 5 runs (6 atoms, 400 k-points): from 9 s (1 step) to 12 s (2 steps) on 4 vCPUs (AMD EPYC), summing to 54 s.", "r²SCAN single point with band energies, 3 runs (6 atoms, 72 k-points): from 6 s (bands at 33 k-points) to 8 s (bands at 51 k-points) on 4 vCPUs (AMD EPYC), summing to 22 s.", "Together these used 5.1 vCPU-minutes."]}}